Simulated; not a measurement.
{"formula": "Ta3S2", "space_group": "Aem2", "property": "Bader charges", "method": {"name": "r²SCAN, with Bader's analysis of the density", "program": "our DFT code", "known_error": "In our tests on over 100 crystals, our DFT code's and VASP's mean charges of an element differed by 0.01 e in the median, and by about 0.3 e at most, in perchlorates, where our DFT code's match a calculation with all the electrons."}, "notes": ["Sites are numbered by element in the order of the structure's list, and are given only where an element's atoms differ by 0.05 e or more.", "A Bader charge is not an oxidation state: in a salt it's usually smaller, and in an alloy it also counts how the atoms share the space.", "Our own script averages the atoms' charges, and gives any maximum of the density on a bond between two like atoms of a non-metal or metalloid to those atoms.", "Electrons between the atoms, as in an electride, count as an atom's unless the density has a maximum there.", "The values leave out spin–orbit coupling."], "caution": "The crystal's structure or ground state is in some doubt; see the notes after the results.", "structure": {"cell": {"a": 7.498, "b": 17.325, "c": 5.645}, "sites": [["Ta", "4c", 0.0055, 0.25, 0], ["Ta", "4c", 0.3423, 0.25, 0.2668], ["Ta", "8d", 0.1045, 0.1082, 0.2519], ["Ta", "8d", 0.2802, 0.1669, 0.7446], ["S", "8d", 0.1717, 0.0412, 0.8774], ["S", "8d", 0.4154, 0.1172, 0.375]], "relaxed_in": "r²SCAN", "starting_structure": "a measured one from the Crystallography Open Database"}, "values": {"mean_charges_e": {"Ta": 0.73, "S": -1.1}, "charges_of_unlike_sites_e": {"Ta1": 0.21, "Ta2": 0.68, "Ta3": 1.01, "Ta4": 0.74}, "mean_basin_volumes_Å3": {"Ta": 16.3, "S": 21.3}}, "ground_state": {"method": "r²SCAN", "program": "our DFT code", "energy_above_hull_meV_per_atom": 0, "magnetic_order": "none"}, "notes_on_the_results": {"notes": ["The remaining notes are on the crystal's structure and ground state.", "The ground state's bands, in r²SCAN, touch or overlap only slightly, and that functional can close a real gap."]}, "run_times": {"this_property": ["Our DFT code, r²SCAN single point with Bader charges (20 atoms, 240 k-points): 46 s on 16 vCPUs (AMD EPYC)."]}}